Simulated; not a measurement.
{"series": "Ions by the loss of all but CH2 from the methyl radicals CH2X, in the gas", "what_changes": "the group X", "about": "These values are gathered from the members' own records, and the series may have further members that aren't given here. A pair of members is compared in the methods that have both. The methods disagree on it if two put it in opposite orders, each by more than any stated margin, and it's otherwise too close to tell if one is within that margin. Signs are counted likewise. A percentage is null where the mean size is within the margin. Agreement between methods doesn't show that they're right.", "quantities": [{"quantity": "the threshold at 0 K of dissociative attachment, with the electron on what is lost, in eV", "methods_and_checks": ["A threshold is the least energy that an electron has to bring for the parts at rest, with no barrier or resonance calculated, and a negative one means that the step gives out energy. Single points in PySCF, in a triple-zeta basis with diffuse functions (quadruple zeta for CCSD(T)), on ωB97X-D3(BJ) structures, with a shared spin–orbit shift and, unless the value is vertical, zero-point energy. A member may never have been made. Each ion has the lowest form that any start reached. Other isomers weren't searched for, and may lie lower. Thresholds of attachment aren't checked against measurements."], "members": [{"member": "e⁻ + CH3 → CH2 + H⁻", "ωB97M-V": 3.95, "PBE0-D3(BJ)": 4.04, "r²SCAN-D4": 3.94, "B2GP-PLYP-D3(BJ)": 4.16, "CCSD(T)": 3.98}, {"member": "e⁻ + CH2OH → CH2 + OH⁻", "ωB97M-V": 2.86, "PBE0-D3(BJ)": 2.95, "r²SCAN-D4": 2.77, "B2GP-PLYP-D3(BJ)": 2.74, "CCSD(T)": 2.71}, {"member": "e⁻ + CH2F → CH2 + F⁻", "ωB97M-V": 1.83, "PBE0-D3(BJ)": 1.9, "r²SCAN-D4": 1.8, "B2GP-PLYP-D3(BJ)": 1.73, "CCSD(T)": 1.74}, {"member": "e⁻ + CH2SH → CH2 + SH⁻", "ωB97M-V": 1.6, "PBE0-D3(BJ)": 1.68, "r²SCAN-D4": 1.54, "B2GP-PLYP-D3(BJ)": 1.58, "CCSD(T)": 1.52}, {"member": "e⁻ + CH2Cl → CH2 + Cl⁻", "ωB97M-V": 0.52, "PBE0-D3(BJ)": 0.6, "r²SCAN-D4": 0.47, "B2GP-PLYP-D3(BJ)": 0.47, "CCSD(T)": 0.47}], "agreement": {"margin": 0.05, "all methods": {"on_each_member's_sign": {"agree": 5, "disagree": 0}, "on_each_pair's_order": {"agree": 10, "disagree": 0}}, "PBE0-D3(BJ) against ωB97M-V": {"on_each_member's_sign": {"agree": 5, "disagree": 0}, "on_each_pair's_order": {"agree": 10, "disagree": 0}, "mean_difference": 0.082, "mean_absolute_difference_as_percent_of_the_mean_size": 3.8, "mean_absolute_difference_in_changes_between_members_as_percent_of_their_mean_size": 0.6}, "r²SCAN-D4 against ωB97M-V": {"on_each_member's_sign": {"agree": 5, "disagree": 0}, "on_each_pair's_order": {"agree": 10, "disagree": 0}, "mean_difference": -0.048, "mean_absolute_difference_as_percent_of_the_mean_size": 2.2, "mean_absolute_difference_in_changes_between_members_as_percent_of_their_mean_size": 2.3}, "B2GP-PLYP-D3(BJ) against ωB97M-V": {"on_each_member's_sign": {"agree": 5, "disagree": 0}, "on_each_pair's_order": {"agree": 10, "disagree": 0}, "mean_difference": -0.016, "mean_absolute_difference_as_percent_of_the_mean_size": 4.6, "mean_absolute_difference_in_changes_between_members_as_percent_of_their_mean_size": 9.1}, "CCSD(T) against ωB97M-V": {"on_each_member's_sign": {"agree": 5, "disagree": 0}, "on_each_pair's_order": {"agree": 10, "disagree": 0}, "mean_difference": -0.068, "mean_absolute_difference_as_percent_of_the_mean_size": 3.7, "mean_absolute_difference_in_changes_between_members_as_percent_of_their_mean_size": 4.9}}}, {"quantity": "the threshold at 0 K of dissociative ionisation, in eV", "methods_and_checks": ["A threshold is the least energy that an electron has to bring for the parts at rest, with no barrier or resonance calculated, and a negative one means that the step gives out energy. Single points in PySCF, in a triple-zeta basis with diffuse functions (quadruple zeta for CCSD(T)), on ωB97X-D3(BJ) structures, with a shared spin–orbit shift and, unless the value is vertical, zero-point energy. A member may never have been made. Each ion has the lowest form that any start reached. Other isomers weren't searched for, and may lie lower. The check that follows covers only the members that are marked as within it. On 16 measured thresholds of dissociative ionisation (of halomethanes, three hydrides and three carbonyls), ωB97M-V is off by a mean of 0.25 eV (2.1%), which passes the limit of 3% that was set beforehand, as do its trends."], "members": [{"member": "e⁻ + CH3 → CH2⁺ + H + 2 e⁻", "ωB97M-V": 14.99, "PBE0-D3(BJ)": 15.1, "r²SCAN-D4": 15.22, "B2GP-PLYP-D3(BJ)": 14.92, "CCSD(T)": 15.04}, {"member": "e⁻ + CH2OH → CH2⁺ + OH + 2 e⁻", "ωB97M-V": 14.84, "PBE0-D3(BJ)": 15.0, "r²SCAN-D4": 14.99, "B2GP-PLYP-D3(BJ)": 14.73, "CCSD(T)": 14.83}, {"member": "e⁻ + CH2F → CH2⁺ + F + 2 e⁻", "ωB97M-V": 15.44, "PBE0-D3(BJ)": 15.6, "r²SCAN-D4": 15.69, "B2GP-PLYP-D3(BJ)": 15.34, "CCSD(T)": 15.42}, {"member": "e⁻ + CH2SH → CH2⁺ + SH + 2 e⁻", "ωB97M-V": 14.14, "PBE0-D3(BJ)": 14.35, "r²SCAN-D4": 14.35, "B2GP-PLYP-D3(BJ)": 14.01, "CCSD(T)": 14.11}, {"member": "e⁻ + CH2Cl → CH2⁺ + Cl + 2 e⁻", "ωB97M-V": 14.38, "PBE0-D3(BJ)": 14.6, "r²SCAN-D4": 14.64, "B2GP-PLYP-D3(BJ)": 14.23, "CCSD(T)": 14.33}], "agreement": {"margin": 0.05, "all methods": {"on_each_member's_sign": {"agree": 5, "disagree": 0}, "on_each_pair's_order": {"agree": 10, "disagree": 0}}, "PBE0-D3(BJ) against ωB97M-V": {"on_each_member's_sign": {"agree": 5, "disagree": 0}, "on_each_pair's_order": {"agree": 10, "disagree": 0}, "mean_difference": 0.172, "mean_absolute_difference_as_percent_of_the_mean_size": 1.2, "mean_absolute_difference_in_changes_between_members_as_percent_of_their_mean_size": 8.4}, "r²SCAN-D4 against ωB97M-V": {"on_each_member's_sign": {"agree": 5, "disagree": 0}, "on_each_pair's_order": {"agree": 10, "disagree": 0}, "mean_difference": 0.22, "mean_absolute_difference_as_percent_of_the_mean_size": 1.5, "mean_absolute_difference_in_changes_between_members_as_percent_of_their_mean_size": 8.1}, "B2GP-PLYP-D3(BJ) against ωB97M-V": {"on_each_member's_sign": {"agree": 5, "disagree": 0}, "on_each_pair's_order": {"agree": 10, "disagree": 0}, "mean_difference": -0.112, "mean_absolute_difference_as_percent_of_the_mean_size": 0.8, "mean_absolute_difference_in_changes_between_members_as_percent_of_their_mean_size": 5.9}, "CCSD(T) against ωB97M-V": {"on_each_member's_sign": {"agree": 5, "disagree": 0}, "on_each_pair's_order": {"agree": 10, "disagree": 0}, "mean_difference": -0.012, "mean_absolute_difference_as_percent_of_the_mean_size": 0.2, "mean_absolute_difference_in_changes_between_members_as_percent_of_their_mean_size": 6.9}}}, {"quantity": "the threshold at 0 K of dissociative attachment, with the electron on what remains, in eV", "methods_and_checks": ["A threshold is the least energy that an electron has to bring for the parts at rest, with no barrier or resonance calculated, and a negative one means that the step gives out energy. Single points in PySCF, in a triple-zeta basis with diffuse functions (quadruple zeta for CCSD(T)), on ωB97X-D3(BJ) structures, with a shared spin–orbit shift and, unless the value is vertical, zero-point energy. A member may never have been made. Each ion has the lowest form that any start reached. Other isomers weren't searched for, and may lie lower. Thresholds of attachment aren't checked against measurements."], "members": [{"member": "e⁻ + CH3 → CH2⁻ + H", "ωB97M-V": 4.06, "PBE0-D3(BJ)": 4.08, "r²SCAN-D4": 4.09, "B2GP-PLYP-D3(BJ)": 4.11, "CCSD(T)": 4.07}, {"member": "e⁻ + CH2OH → CH2⁻ + OH", "ωB97M-V": 3.91, "PBE0-D3(BJ)": 3.98, "r²SCAN-D4": 3.85, "B2GP-PLYP-D3(BJ)": 3.92, "CCSD(T)": 3.85}, {"member": "e⁻ + CH2F → CH2⁻ + F", "ωB97M-V": 4.51, "PBE0-D3(BJ)": 4.57, "r²SCAN-D4": 4.55, "B2GP-PLYP-D3(BJ)": 4.53, "CCSD(T)": 4.45}, {"member": "e⁻ + CH2SH → CH2⁻ + SH", "ωB97M-V": 3.21, "PBE0-D3(BJ)": 3.33, "r²SCAN-D4": 3.21, "B2GP-PLYP-D3(BJ)": 3.2, "CCSD(T)": 3.14}, {"member": "e⁻ + CH2Cl → CH2⁻ + Cl", "ωB97M-V": 3.45, "PBE0-D3(BJ)": 3.58, "r²SCAN-D4": 3.51, "B2GP-PLYP-D3(BJ)": 3.43, "CCSD(T)": 3.35}], "agreement": {"margin": 0.05, "all methods": {"on_each_member's_sign": {"agree": 5, "disagree": 0}, "on_each_pair's_order": {"agree": 10, "disagree": 0}}, "PBE0-D3(BJ) against ωB97M-V": {"on_each_member's_sign": {"agree": 5, "disagree": 0}, "on_each_pair's_order": {"agree": 10, "disagree": 0}, "mean_difference": 0.08, "mean_absolute_difference_as_percent_of_the_mean_size": 2.1, "mean_absolute_difference_in_changes_between_members_as_percent_of_their_mean_size": 8.7}, "r²SCAN-D4 against ωB97M-V": {"on_each_member's_sign": {"agree": 5, "disagree": 0}, "on_each_pair's_order": {"agree": 10, "disagree": 0}, "mean_difference": 0.014, "mean_absolute_difference_as_percent_of_the_mean_size": 1.0, "mean_absolute_difference_in_changes_between_members_as_percent_of_their_mean_size": 8.7}, "B2GP-PLYP-D3(BJ) against ωB97M-V": {"on_each_member's_sign": {"agree": 5, "disagree": 0}, "on_each_pair's_order": {"agree": 10, "disagree": 0}, "mean_difference": 0.01, "mean_absolute_difference_as_percent_of_the_mean_size": 0.6, "mean_absolute_difference_in_changes_between_members_as_percent_of_their_mean_size": 5.3}, "CCSD(T) against ωB97M-V": {"on_each_member's_sign": {"agree": 5, "disagree": 0}, "on_each_pair's_order": {"agree": 10, "disagree": 0}, "mean_difference": -0.056, "mean_absolute_difference_as_percent_of_the_mean_size": 1.6, "mean_absolute_difference_in_changes_between_members_as_percent_of_their_mean_size": 7.2}}}]}